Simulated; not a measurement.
{"formula": "V8Cr2Co", "space_group": "C2/m", "property": "plasma frequency and Fermi velocity", "method": {"name": "r²SCAN", "program": "The DFT code and BoltzTraP2 26.3.1", "known_error": "In our tests on 28 metals, its plasma frequencies missed the measured ones by 13% in the median and were mostly too high, most of all in the magnets Fe and FeSn, at 1.7 and 2.6 times the measured."}, "notes": ["BoltzTraP2 interpolated the bands from 8938 irreducible k-points. The sums over the Fermi surface are at 300 K, without spin–orbit coupling. The plasma frequency is Drude's, unscreened. All electrons are taken to have one mean free path λ, which isn't calculated. Correlations that make electrons heavier are left out.", "The remaining notes are on the crystal's structure and ground state.", "r²SCAN puts the magnetic metals Cr, Fe and Co too low in energy beside many of their compounds, so one that has been made can seem unstable, most of all where that element is among its competing phases."], "values": {"plasma_frequency_eV": 4.22, "rms_fermi_velocity_1e5_m_per_s": 3.21, "resistivity_times_mean_free_path_1e-16_ohm_m2": 9.77, "lowest_plasma_frequency_eV": 3.85, "highest_plasma_frequency_eV": 4.59, "resistivity_times_mean_free_path_along_best_axis_1e-16_ohm_m2": 8.36, "resistivity_times_mean_free_path_along_worst_axis_1e-16_ohm_m2": 11.9}, "structure": {"cell": {"a": 12.147, "b": 4.099, "c": 6.414, "beta": 120.81}, "sites": [["V", "4i", 0.0954, 0, 0.455], ["V", "4i", 0.181, 0, 0.9164], ["V", "4i", 0.362, 0, 0.8106], ["V", "4i", 0.4516, 0, 0.2733], ["Cr", "4i", 0.2734, 0, 0.363], ["Co", "2a", 0, 0, 0]], "relaxed_in": "r²SCAN", "starting_structure": "a calculated one from the Alexandria database"}, "ground_state": {"method": "r²SCAN", "program": "dft", "energy_above_hull_meV_per_atom": 21, "magnetic_order": "none"}, "notes_on_the_results": {"notes": ["The plasma frequency is 4.59 eV along b, 4.20 at 7° from the normal to the bc plane and 3.85 at 7° from c, with a root mean square of 4.22. On their own k-mesh, these sums have 0.82 states per eV and atom at the Fermi level.", "The resistivity times λ is 8.36 × 10⁻¹⁶ Ω m² along b, 9.68 at 4° from the normal to the bc plane and 11.9 at 4° from c, with a harmonic mean of 9.77."]}, "run_times": {"this_property": ["r²SCAN single point with band energies, 29 runs (11 atoms, 320 k-points): from 12 s (bands at 607 k-points) to 54 s (bands at 414 k-points) on 16 vCPUs, summing to 9.8 min.", "BoltzTraP2, band interpolation and Boltzmann transport, 4 runs (11 atoms): from 5 s (8 bands, 164 irreducible k-points) to 71 s (9 bands, 3,162 irreducible k-points) on 4 vCPUs (AMD EPYC), summing to 94 s.", "BoltzTraP2, band interpolation and Boltzmann transport (11 atoms, 9 bands, 8,938 irreducible k-points): 3.4 min on 32 vCPUs (Intel Xeon).", "Together these used 4.5 vCPU-hours."]}}